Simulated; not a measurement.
{"formula": "Mg3HgO4", "space_group": "Pmn2_1", "property": "band gap", "method": {"name": "HSE06, without phonons or spin–orbit coupling, but for the values that name the coupling", "program": "dft", "known_error": "In our tests on 150 semiconductors to which it gave 1 to 4 eV, HSE06 missed the measured gap by 0.3 eV on average, and was up to about 1 eV too narrow in ionic ones."}, "notes": ["The change that spin–orbit coupling makes to the gap is from HSE06 made self-consistent with it.", "Coordinates of k are in the reciprocal axes of the conventional cell."], "values": {"band_gap_eV": 2.57, "gap_type": "indirect", "valence_top_at": "zone-boundary point k = (0.5, 0, 0.5)", "conduction_bottom_at": "Γ", "least_direct_gap_eV": 2.67, "least_direct_gap_at": "Γ", "band_gap_with_spin_orbit_eV": 2.54, "least_direct_gap_with_spin_orbit_eV": 2.65}, "structure": {"cell": {"a": 6.709, "b": 5.802, "c": 5.372}, "sites": [["Mg", "2a", 0, 0.1748, 0], ["Mg", "4b", 0.2488, 0.6645, 0.9991], ["Hg", "2a", 0, 0.8349, 0.4976], ["O", "2a", 0, 0.2065, 0.3661], ["O", "2a", 0, 0.8409, 0.9268], ["O", "4b", 0.225, 0.3499, 0.8647]], "relaxed_in": "r²SCAN", "starting_structure": "a calculated one from the Alexandria database"}, "ground_state": {"method": "r²SCAN", "program": "dft", "energy_above_hull_meV_per_atom": 128, "band_gap_eV": 1.66, "band_gap_with_spin_orbit_eV": 1.63, "magnetic_order": "none"}, "run_times": {"this_property": ["HSE06 single point with band energies, 2 runs (16 atoms): 19 s (54 k-points, bands at 6 k-points) and 24 s (3×3×3 k-mesh, bands at 1 k-point) on 16 vCPUs.", "HSE06+SOC single point with band energies (16 atoms, 3×3×3 k-mesh, bands at 1 k-point): 85 s on 16 vCPUs (AMD EPYC).", "Together these used 34 vCPU-minutes."]}}